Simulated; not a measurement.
{"formula": "CuMnIrS4", "space_group": "Imma", "property": "Mössbauer parameters", "of": {"nucleus": "193Ir"}, "method": {"name": "r²SCAN", "program": "dft", "known_error": "These runs use the DFT code's usual PAW data, as the ground state did."}, "notes": ["The hyperfine field rests on the calculated magnetic order, leaves out its orbital and dipolar parts, which can be as large, and isn't given as a value. It has hardly been tested at this nucleus, and may be several times off.", "Spin–orbit coupling is left out, which can move the gradients at and beside Ir. In our tests it moved some heavy elements' by next to nothing, and Bi's in Bi₂Se₃ by over half.", "The gradients are those of the magnetic state, whose order, uneven filling of the orbitals or slight distortion can give a site a gradient or an asymmetry that the structure's symmetry forbids.", "The remaining notes are on the crystal's structure and ground state.", "Without a U, r²SCAN can turn an insulating sulfide or selenide with moments into a metal, as r²SCAN did GaV₄S₈ in our tests, though most such metals had no gap in HSE06 either.", "r²SCAN can give a metal moments that are too large, or that the real one lacks, and can choose the wrong order."], "values": {"sites": {"Ir": {"isomer_shift_mm_per_s": -0.71, "quadrupole_splitting_mm_per_s": -1.25, "Vzz_1e21_V_per_m2": -8.07, "asymmetry": 0.1, "Vzz_axis": "at 42° to its shortest bond (to S)", "contact_hyperfine_field_T": null}}}, "structure": {"cell": {"a": 6.867, "b": 7.08, "c": 9.767}, "sites": [["Cu", "4e", 0, 0.25, 0.628], ["Mn", "4c", 0.25, 0.25, 0.25], ["Ir", "4a", 0, 0, 0], ["S", "8h", 0, 0.0171, 0.243], ["S", "8i", 0.2298, 0.25, 0.0068]], "relaxed_in": "r²SCAN", "starting_structure": "a calculated one from the Alexandria database"}, "ground_state": {"method": "r²SCAN", "program": "dft", "energy_above_hull_meV_per_atom": 0, "magnetic_order": "ferromagnetic"}, "notes_on_the_results": {"notes": ["The parameters are for atoms at rest. Velocities are for the γ ray of 73 keV. The splitting has the sign of eQVzz, for the ground level's tabulated quadrupole moment Q of +751 mb (Stone, IAEA, INDC(NDS)-0833, 2021).", "At Ir the calculation gives a contact hyperfine field of +44.0 T, counted as positive along the crystal's net spin moment.", "By Löwdin's projections in the DFT code, Ir's d orbitals hold 7.82 electrons, and dxy + dx²−y² − (dxz + dyz)/2 − dz² is −0.01, with z along the axis of Vzz. These counts move charge from anions to cations, so they compare only between sites with like neighbours, and to about 0.03 electron. A positive imbalance makes Vzz more positive, but uneven p orbitals, which aren't counted, often outweigh it.", "The isomer shift is against Ir metal, from the density at the nucleus by a straight line that is fitted to the measured shifts of 7 sites. So few sites make the known error itself unsure, and five of them are complex ions, which we calculated in salts of our own choice."]}, "run_times": {"this_property": ["r²SCAN single point with electric field gradients (14 atoms, 800 k-points, spin-polarised): 66 s on 16 vCPUs (Intel Xeon).", "r²SCAN single point with electric field gradients on a coarser k-mesh as a check (14 atoms, 7×7×7 k-mesh, spin-polarised): 1.7 min on 4 vCPUs (Intel Xeon).", "r²SCAN single point (14 atoms, 384 k-points, spin-polarised): 57 s on 16 vCPUs (AMD EPYC).", "Together these used 40 vCPU-minutes."]}}